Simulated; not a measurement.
{"formula": "TiN", "space_group": "Fm-3m", "property": "a calculation that gave no result", "of": {"calculation": "a core-hole calculation", "settings": {"element": "Ti", "functional": "hse06"}}, "method": {"name": "a core-hole calculation in HSE06, for the crystal as relaxed in r²SCAN", "program": "dft"}, "structure": {"cell": {"a": 4.232}, "sites": [["Ti", "4a", 0, 0, 0], ["N", "4b", 0.5, 0.5, 0.5]], "relaxed_in": "r²SCAN", "starting_structure": "a measured one from the Crystallography Open Database"}, "ground_state": {"method": "r²SCAN", "program": "dft", "energy_above_hull_meV_per_atom": 0, "magnetic_order": "none"}, "notes_on_the_results": {"notes": ["The DFT code gave no binding energy, since with the hole the supercell's moments or occupations changed by more than it allows for a hole."]}, "run_times": {"this_calculation": ["HSE06 single point (2 atoms, 12×12×12 k-mesh): 16 s on 16 vCPUs (AMD EPYC).", "HSE06 ΔSCF core-level binding energy from a ground state and a spin-polarised core-hole run, with its final state rejected (54 atoms, 4×4×4 k-mesh): 2.9 h on 16 vCPUs (AMD EPYC).", "Together these used 46 vCPU-hours."]}}